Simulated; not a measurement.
{"formula": "NaAuO2", "space_group": "Cmcm", "property": "band gap", "method": {"name": "HSE06, without phonons or spin–orbit coupling, but for the values that name the coupling", "program": "dft", "known_error": "In our one test on a compound with trivalent Cu, Ag or Au, the mixed-valent AgO, HSE06's gap was a few tenths of an eV narrower than the measured one, though it often overstates other metals' gaps between d levels."}, "notes": ["If this gap lies between the filled and the empty d levels of Au, excitations within that shell can absorb light far below it.", "HSE06's band edges were sought on its k-mesh, at points where the ground state's bands lie at or near their edges, and where its own levels pointed to a narrower gap. So a place that symmetry doesn't fix is usually taken from those bands, and is only rough.", "The change that spin–orbit coupling makes to the gap is from HSE06 made self-consistent with it.", "Coordinates of k are in the reciprocal axes of the conventional cell.", "The remaining notes are on the crystal's structure and ground state.", "A real form can lie above another if it is made at high pressure or temperature. DFT can also misrank two forms, as r²SCAN puts rutile above anatase, and hcp Co above bcc."], "values": {"band_gap_eV": 2.81, "gap_type": "indirect", "valence_top_at": "Γ", "conduction_bottom_at": "zone-boundary point k = (0, 1, 0.5)", "least_direct_gap_eV": 3.37, "least_direct_gap_at": "near k = (0, 1, 0.35)", "band_gap_with_spin_orbit_eV": 2.87, "least_direct_gap_with_spin_orbit_eV": 3.42}, "structure": {"cell": {"a": 3.549, "b": 11.238, "c": 5.885}, "sites": [["Na", "4c", 0, 0.2163, 0.25], ["Au", "4c", 0, 0.4967, 0.25], ["O", "8f", 0, 0.3786, 0.5069]], "relaxed_in": "r²SCAN", "starting_structure": "a calculated one from the Materials Project"}, "ground_state": {"method": "r²SCAN", "program": "dft", "energy_above_hull_meV_per_atom": 51, "band_gap_eV": 1.48, "band_gap_with_spin_orbit_eV": 1.52, "magnetic_order": "none"}, "notes_on_the_results": {"notes": ["In hindsight, the test on AgO probably shows no error of HSE06's.", "The remaining notes are on the crystal's structure and ground state.", "The crystal lies 51 meV per atom above another structure of this formula, one built by analogy with a form of NaAuSe₂, in space group P2_1/c."]}, "run_times": {"this_property": ["HSE06 single point with band energies, 2 runs (8 atoms, bands at 3 k-points): 10 s (45 k-points) and 23 s (144 k-points) on 16 vCPUs (AMD EPYC).", "HSE06+SOC single point with band energies (8 atoms, 45 k-points, bands at 3 k-points): 49 s on 16 vCPUs (AMD EPYC).", "Together these used 22 vCPU-minutes."]}}